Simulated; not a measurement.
{"formula": "EuGd2Te4", "space_group": "P2/m", "property": "band gap", "method": {"name": "HSE06, without phonons or spin–orbit coupling", "program": "our DFT code", "known_error": "In our tests on three rock-salt chalcogenides of divalent europium, HSE06's gap was 1 to 1.5 eV narrower than the measured one, and we have no test on its other compounds."}, "notes": ["With divalent europium this gap depends on the code: VASP's is usually about 0.3 eV narrower than our DFT code's.", "Spin–orbit coupling, which is left out, may narrow or close this gap.", "In our tests on 257 tellurides, it took 0.2 eV off the gap in the median, and up to 0.6.", "HSE06 with spin–orbit coupling isn't set up here for magnets.", "The remaining notes are on the crystal's structure and ground state.", "r²SCAN can make the volume of a compound of divalent Eu 5% too small."], "caution": "The crystal's structure or ground state is in some doubt; see the notes after the results.", "values": {"band_gap_eV": 0.58, "gap_type": "direct", "valence_top_at": "Γ", "conduction_bottom_at": "Γ", "least_direct_gap_eV": 0.58, "band_gap_with_spin_orbit_eV": null}, "structure": {"cell": {"a": 7.586, "b": 4.44, "c": 7.811, "beta": 108.26}, "sites": [["Eu", "1a", 0, 0, 0], ["Gd", "1f", 0, 0.5, 0.5], ["Gd", "1g", 0.5, 0, 0.5], ["Te", "2m", 0.2475, 0, 0.7367], ["Te", "2n", 0.261, 0.5, 0.2566]], "relaxed_in": "r²SCAN+rVV10", "starting_structure": "a calculated one, made by putting other elements into a structure from the Materials Project or the Crystallography Open Database and relaxing it with the learned potential PET-OMat"}, "ground_state": {"method": "r²SCAN+rVV10", "program": "our DFT code", "energy_above_hull_meV_per_atom": 15, "band_gap_eV": 0.0, "band_gap_with_spin_orbit_eV": 0.0, "magnetic_order": "ferromagnetic", "kind_of_order_is_decided_in_this_method": false}, "notes_on_the_results": {"notes": ["Both edges belong to the majority spin.", "The structure was relaxed as a metal's, since r²SCAN+rVV10 leaves it no gap.", "The remaining notes are on the crystal's structure and ground state.", "The magnetic order is undecided, since the lowest states are too close to rank with confidence.", "r²SCAN puts europium's filled 4f states too high, which often closes a gap, and then makes its magnetic order unreliable. In that functional the crystal's electrons nearly fill whole bands, so the real one may well be a semiconductor.", "Spin–orbit coupling takes the ground state's density of states at the Fermi level from 0.19 to 0.55 per eV per atom. So large a change may come from a sharp peak, and is then unreliable.", "r²SCAN+rVV10 can choose the wrong magnetic order in a metal."]}, "run_times": {"this_property": ["Our DFT code, HSE06 single point with band energies, 3 runs (7 atoms, 54 k-points, spin-polarised): from 72 s (bands at 5 k-points) to 88 s (bands at 9 k-points) on 16 vCPUs (Intel Xeon), summing to 3.9 min.", "Our DFT code, PBEsol+U single point, 2 runs (7 atoms, 12 k-points, spin-polarised): 7 to 8 s each on 4 vCPUs (Intel Xeon).", "Our DFT code, PBEsol+U search for the lowest filling of the orbitals (7 atoms, 12 k-points, spin-polarised, light settings): 74 s on 4 vCPUs (Intel Xeon).", "Together these used 68 vCPU-minutes."]}}